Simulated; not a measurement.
{"formula": "RbSbTeO6", "space_group": "P312", "property": "spin–orbit splittings at the band edges", "method": {"name": "r²SCAN with spin–orbit coupling", "program": "dft", "known_error": "In our tests on 11 semiconductors with no atom heavier than tellurium, r²SCAN's split-off energies were typically 5% under the measured ones (in Carrier and Wei, arXiv:cond-mat/0403409), while its gaps are usually too narrow, and its spin splittings have had only one test against measurement (Sakano et al., arXiv:1205.3005)."}, "notes": ["The bands, and so the gap, were made self-consistent with spin–orbit coupling, with no atom moved.", "Coordinates of k are in the reciprocal axes of the conventional cell.", "The remaining notes are on the crystal's structure and ground state.", "The gap in r²SCAN is typically 20 to 30% too narrow, by our tests."], "structure": {"cell": {"a": 5.255, "c": 6.38}, "sites": [["Rb", "1a", 0, 0, 0], ["Sb", "1d", "1/3", "2/3", 0.5], ["Te", "1f", "2/3", "1/3", 0.5], ["O", "6l", 0.3887, 0.0083, 0.6728]], "relaxed_in": "r²SCAN", "starting_structure": "a calculated one from the Alexandria database"}, "values": {"r²SCAN_gap_without_the_coupling_eV": 3.5, "r²SCAN_gap_with_the_coupling_eV": 3.51, "valence_top_at": "near k = (0.33, 0.33, 0.42)", "conduction_bottom_at": "Γ", "valence_spin_splitting_meV": 2, "conduction_spin_splitting_meV": 0, "conduction_spin_splitting_coefficient_α_eV_Å": "under 0.05"}, "ground_state": {"method": "r²SCAN", "program": "dft", "energy_above_hull_meV_per_atom": 24, "magnetic_order": "none"}, "notes_on_the_results": {"notes": ["Without the coupling, neither edge is a threefold level that lies clear of the other bands, so no split-off energy is given.", "Spins at the valence edge: the band's two branches lie 2.4 meV apart. The edge is a valley away from the k-points at which time reversal makes them meet, so it has no linear coefficient.", "Spins at the conduction edge: the band's two branches lie within 1 meV of each other. Near Γ they have no splitting that is linear in k, or one with a coefficient under 0.05 eV Å.", "The remaining notes are on the crystal's structure and ground state.", "The crystal lies 24 meV per atom above another structure of this formula, one from our own calculations in space group Imma."]}, "run_times": {"this_property": ["r²SCAN+SOC single point with band energies (9 atoms, 81 k-points, with a search for the band edges over many further k-points): 17 s on 16 vCPUs (Intel Xeon)."]}}